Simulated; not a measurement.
{"formula": "KGeH3", "space_group": "P2_1/m", "property": "orbital make-up of the electronic states", "method": {"name": "r²SCAN, with Löwdin's projections of the states", "program": "our DFT code", "known_error": "In our tests on 61 crystals, our DFT code and VASP agreed within 0.05 eV on a centre and 1 point on a share nine times in ten, but another choice of orbitals often changes a share by 10 to 60% of itself, and typically moves a centre by 0.1 eV, or by 0.3 for an early metal's d and 0.7 for a metal's p."}, "notes": ["Our DFT code projects the states on free atoms' orbitals, made orthogonal by Löwdin's method, and our own script averages over energy, so counts and shares are approximate.", "A shell's centre is the mean energy of the middle 80% of its filled states, over all its element's atoms, and its marks are the means around their 10% and 90% points. Its count includes its share of the bonds, so a formally empty shell has one too.", "Energies are from the valence-band top, and states are counted down to −12 eV, or −17 for K 3p, Ge 4s and Ge 4p. A shell may have gaps between its marks, so its centre is a mean and needn't be a level. Weight in a distant band can pull a mark far out, and the centre too.", "The shares of the highest filled and the lowest empty state are means over any states that are degenerate with them. Those within 0.3 eV can differ, since a flatter band nearby can outweigh that state.", "The rest of the states lies in shells that aren't named, such as most elements' outer s, or in no orbital, as between the atoms. Most metals' empty p shells aren't projected on, so their neighbours' counts and shares take in part of that weight.", "The remaining notes are on the crystal's structure and ground state.", "The gap in r²SCAN is typically 20 to 30% too narrow, by our tests."], "values": {"filled_shells": {"K 3p": {"electrons_per_atom": 6.0, "centre_eV": -13.81, "lower_mark_eV": -13.9, "upper_mark_eV": -13.8}, "Ge 4s": {"electrons_per_atom": 1.5, "centre_eV": -7.14, "lower_mark_eV": -9.2, "upper_mark_eV": -0.6}, "Ge 4p": {"electrons_per_atom": 2.8, "centre_eV": -2.41, "lower_mark_eV": -4.0, "upper_mark_eV": -0.5}, "H 1s": {"electrons_per_atom": 1.1, "centre_eV": -4.21, "lower_mark_eV": -9.0, "upper_mark_eV": -1.9}}, "shares_within_0.3_eV_of_the_valence_band_top_percent": {"Ge 4p": 59, "Ge 4s": 24, "H 1s": 13, "the rest": 4}, "shares_within_0.3_eV_of_the_conduction_band_bottom_percent": {"Ge 4p": 52, "H 1s": 23, "Ge 4s": 2, "the rest": 23}, "shares_of_the_highest_filled_state_percent": {"Ge 4p": 61, "Ge 4s": 25, "H 1s": 12, "the rest": 3}, "shares_of_the_lowest_empty_state_percent": {"Ge 4p": 57, "H 1s": 22, "Ge 4s": 1, "the rest": 20}}, "structure": {"cell": {"a": 4.789, "b": 5.369, "c": 6.956, "beta": 110.13}, "sites": [["K", "2e", 0.1412, 0.25, 0.2529], ["Ge", "2e", 0.3817, 0.25, 0.8195], ["H", "2e", 0.7221, 0.25, 0.8363], ["H", "4f", 0.3018, 0.0346, 0.649]], "relaxed_in": "r²SCAN", "starting_structure": "a calculated one, made by putting other elements into a structure from the Materials Project or the Crystallography Open Database and relaxing it with the learned potential PET-OMat"}, "ground_state": {"method": "r²SCAN", "program": "our DFT code", "energy_above_hull_meV_per_atom": 0, "magnetic_order": "none"}, "notes_on_the_results": {"notes": ["The highest energy at which K 3p holds most of the states is −13.75 eV, and the next band begins 4.25 eV above that."]}, "run_times": {"this_property": ["Our DFT code, r²SCAN single point with density of states (10 atoms, 120 k-points, 1,287-point k-mesh for the density of states): 13 s on 16 vCPUs (Intel Xeon)."]}}